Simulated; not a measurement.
{"formula": "Nb6MoZn", "space_group": "I4/mmm", "property": "plasma frequency and Fermi velocity", "method": {"name": "r²SCAN", "program": "The DFT code and BoltzTraP2 26.3.1", "known_error": "In our tests on 28 metals, its plasma frequencies missed the measured ones by 13% in the median and were mostly too high, most of all in the magnets Fe and FeSn, at 1.7 and 2.6 times the measured."}, "notes": ["BoltzTraP2 interpolated the bands from 2326 irreducible k-points. The sums over the Fermi surface are at 300 K, without spin–orbit coupling. The plasma frequency is Drude's, unscreened. All electrons are taken to have one mean free path λ, which isn't calculated. Correlations that make electrons heavier are left out."], "values": {"plasma_frequency_eV": 4.81, "rms_fermi_velocity_1e5_m_per_s": 3.65, "resistivity_times_mean_free_path_1e-16_ohm_m2": 8.71, "lowest_plasma_frequency_eV": 4.2, "highest_plasma_frequency_eV": 5.08, "resistivity_times_mean_free_path_along_best_axis_1e-16_ohm_m2": 7.97, "resistivity_times_mean_free_path_along_worst_axis_1e-16_ohm_m2": 10.7}, "structure": {"cell": {"a": 4.622, "c": 12.956}, "sites": [["Nb", "4e", 0, 0, 0.2494], ["Nb", "8g", 0, 0.5, 0.1233], ["Mo", "2a", 0, 0, 0], ["Zn", "2b", 0, 0, 0.5]], "relaxed_in": "r²SCAN", "starting_structure": "a calculated one from the Alexandria database"}, "ground_state": {"method": "r²SCAN", "program": "dft", "energy_above_hull_meV_per_atom": 98, "magnetic_order": "none"}, "notes_on_the_results": {"notes": ["The plasma frequency is 5.08 eV in the ab plane and 4.20 along c, with a root mean square of 4.81. On their own k-mesh, these sums have 1.14 states per eV and atom at the Fermi level.", "The resistivity times λ is 7.97 × 10⁻¹⁶ Ω m² in the ab plane and 10.7 along c, with a harmonic mean of 8.71."]}, "run_times": {"this_property": ["r²SCAN single point with band energies, 2 runs (8 atoms, 400 k-points): 15 s (bands at 60 k-points) and 27 s (bands at 153 k-points) on 4 vCPUs (Intel Xeon).", "r²SCAN single point with band energies, 8 runs (8 atoms, 400 k-points): from 8 s (bands at 338 k-points) to 28 s (bands at 1,163 k-points) on 16 vCPUs (Intel Xeon), summing to 2.3 min.", "BoltzTraP2, band interpolation and Boltzmann transport, 5 runs (8 atoms, 7 bands): from 5 s (60 irreducible k-points) to 45 s (2,326 irreducible k-points) on 4 vCPUs (AMD EPYC), summing to 75 s.", "Together these used 44 vCPU-minutes."]}}